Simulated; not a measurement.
{"formula": "La3Ir2Cu4", "space_group": "C2/m", "property": "Bader charges", "method": {"name": "r²SCAN, with Bader's analysis of the density", "program": "our DFT code", "known_error": "In our tests on over 100 crystals, our DFT code's and VASP's mean charges of an element differed by 0.01 e in the median, and by about 0.3 e at most, in perchlorates, where our DFT code's match a calculation with all the electrons."}, "notes": ["Sites are numbered by element in the order of the structure's list, and are given only where an element's atoms differ by 0.05 e or more.", "A Bader charge is not an oxidation state: in a salt it's usually smaller, and in an alloy it also counts how the atoms share the space.", "Our own script averages the atoms' charges, and gives any maximum of the density on a bond between two like atoms of a non-metal or metalloid to those atoms.", "Electrons between the atoms, as in an electride, count as an atom's unless the density has a maximum there.", "The values leave out spin–orbit coupling."], "structure": {"cell": {"a": 11.066, "b": 4.217, "c": 8.417, "beta": 106.85}, "sites": [["La", "2a", 0, 0, 0], ["La", "4i", 0.3222, 0, 0.3466], ["Ir", "4i", 0.3894, 0, 0.7272], ["Cu", "4i", 0.0399, 0, 0.3813], ["Cu", "4i", 0.2753, 0, 0.9445]], "relaxed_in": "r²SCAN", "starting_structure": "a calculated one from the Alexandria database"}, "values": {"mean_charges_e": {"La": 1.53, "Ir": -1.45, "Cu": -0.42}, "charges_of_unlike_sites_e": {"Cu1": -0.38, "Cu2": -0.47}, "mean_basin_volumes_Å3": {"La": 21.4, "Ir": 26.6, "Cu": 17.6}}, "ground_state": {"method": "r²SCAN", "program": "our DFT code", "energy_above_hull_meV_per_atom": 44, "magnetic_order": "none"}, "run_times": {"this_property": ["Our DFT code, r²SCAN single point with Bader charges (9 atoms, 480 k-points): 19 s on 16 vCPUs (AMD EPYC)."]}}